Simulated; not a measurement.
{"formula": "CrNb4S8", "space_group": "P6_3/mmc", "property": "orbital make-up of the electronic states", "method": {"name": "r²SCAN, with Löwdin's projections of the states", "program": "our DFT code", "known_error": "In our tests on 61 crystals, our DFT code and VASP agreed within 0.05 eV on a centre and 1 point on a share nine times in ten, but another choice of orbitals often changes a share by 10 to 60% of itself, and typically moves a centre by 0.1 eV, or by 0.3 for an early metal's d and 0.7 for a metal's p."}, "notes": ["Our DFT code projects the states on free atoms' orbitals, made orthogonal by Löwdin's method, and our own script averages over energy, so counts and shares are approximate.", "A shell's centre is the mean energy of the middle 80% of its filled states, over all its element's atoms, and its marks are the means around their 10% and 90% points. Its count includes its share of the bonds, so a formally empty shell has one too.", "Energies are from the Fermi level, and states are counted down to −17 eV. A shell may have gaps between its marks, so its centre is a mean and needn't be a level. Weight in a distant band can pull a mark far out, and the centre too.", "Densities of states are of both spins, and are converged to about 5%, except beside narrow peaks and in dips. Those at the Fermi level are averaged over about 0.1 eV, so beside a steep edge they take in its tail.", "The rest of the states lies in shells that aren't named, such as most elements' outer s, or in no orbital, as between the atoms. Most metals' empty p shells aren't projected on, so their neighbours' counts and shares take in part of that weight.", "The remaining notes are on the crystal's structure and ground state.", "Without a U, r²SCAN can turn an insulating sulfide or selenide with moments into a metal, as r²SCAN did GaV₄S₈ in our tests, though most such metals had no gap in HSE06 either.", "r²SCAN can give a metal moments that are too large, or that the real one lacks, and can choose the wrong order."], "values": {"filled_shells": {"Cr 3d": {"electrons_per_atom": 4.8, "centre_eV": -2.99, "lower_mark_eV": -6.1, "upper_mark_eV": -1.2}, "Nb 4d": {"electrons_per_atom": 4.1, "centre_eV": null, "lower_mark_eV": null, "upper_mark_eV": -0.4}, "S 3p": {"electrons_per_atom": 4.4, "centre_eV": -3.84, "lower_mark_eV": -5.9, "upper_mark_eV": -1.9}}, "states_at_the_fermi_level_per_eV_per_atom": 0.26, "mean_states_per_eV_per_atom_in_ranges_from_the_fermi_level": {"−1.5 to 0 eV": 0.42, "−0.3 to 0 eV": 0.42, "0 to 0.3 eV": 0.15, "0 to 1.5 eV": 0.2}, "shares_at_the_fermi_level_percent": {"Nb 4d": 68, "S 3p": 20, "Cr 3d": 7, "the rest": 5}, "states_at_the_fermi_level_per_eV_per_atom_of_its_element": {"Cr 3d": 0.24, "Nb 4d": 0.57, "S 3p": 0.083}}, "structure": {"cell": {"a": 6.682, "c": 12.106}, "sites": [["Cr", "2a", 0, 0, 0], ["Nb", "2b", 0, 0, 0.25], ["Nb", "6h", 0.4937, 0.9874, 0.25], ["S", "4f", "1/3", "2/3", 0.1185], ["S", "12k", 0.1661, 0.3322, 0.6212]], "relaxed_in": "r²SCAN", "starting_structure": "a calculated one from the Materials Project"}, "ground_state": {"method": "r²SCAN", "program": "our DFT code", "energy_above_hull_meV_per_atom": 0, "magnetic_order": "antiferromagnetic"}, "notes_on_the_results": {"notes": ["Part of Nb 4d lies far down, among the s bands, which pull its lower mark down to −9.1 eV, and can pull its centre too, which comes out at −3.11 eV, so neither is given as a value.", "Within 1.5 eV of the Fermi level the density of states, per eV and atom and averaged over about 0.1 eV, is highest (0.71) at the upper end of that range. Within 1.5 eV of the Fermi level it is lowest (0.037) at +1.15 eV."]}, "run_times": {"this_property": ["Our DFT code, r²SCAN single point with density of states (52 atoms, 54 k-points, 360-point k-mesh for the density of states, spin-polarised): 5.2 min on 16 vCPUs (AMD EPYC)."]}}